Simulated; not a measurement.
{"material": "Nb in Cu", "family": "solutes and stacking faults in copper", "design": {"metal": "Cu", "solute": "Nb"}, "subject": "A solute's effect on the intrinsic stacking fault of an fcc metal", "method": "The DFT code: r²SCAN with PAW at 420 eV and Gaussian smearing of 0.2 eV, extrapolated to none. Periodic stacks of six close-packed layers of four atoms, with and without an intrinsic fault, have their atoms relaxed in a fixed cell, on a mesh of 15×15×5 k-points, or 17×17×6 in Cu. A solute's volume comes from the stress in a cube of 108 atoms, which the learned potential PET-OMat relaxes first. It has 6×6×6 k-points, or 3×3×3 where a solute off centre leaves too little symmetry, which moved three solutes' volumes by 0.3 to 0.8 Å³. Solutes from Ti to Co, Nb to Ru and Ta to Os are given a starting spin. If PET-OMat finds that a rattle lowers any stack with the solute, all four start from its rattled minima. Those stacks, and the ones with spin in Ag or Au, have 11×11×4 k-points, or 13×13×5 in Cu. Those with Fe or Co have 9×9×3, which moved their unrelaxed slopes by under 0.2 mJ/m². They are also relaxed from four random fillings of that atom's d shell, and the lowest state counts.", "check_against_measurements": {"summary": "Six pure metals' faults were compared with the medians of electron microscopy's values (among them Cockayne 1971, Stobbs 1971, Jenkins 1972, Carter 1977, Mills 1989 and Balk 2001), and the ratio between two of them was about 30% off. Five solutes' slopes were 1.6 mJ/m² off for each at.%, against 2.7 for predicting no change: Sn in Ag (Ruff 1967), and in Cu, where ours were all steeper, Al (Carter 1977 and others), Mn (Phil. Mag. A 56, 161, 1987), Zn (Howie 1961) and Ge (J. Phys. Soc. Japan 18 Suppl. II, 118, 1963), the last two being single alloys of 8 to 10 at.% that we set against other studies' pure Cu. A sixth, Mg in Al (Kritzinger 1967), whose measured change is within its own error, was missed by 36. Those slopes took the pure metal as the zero. After tests in thicker stacks the third layer replaced it, and the same five are then 0.95 mJ/m² off, which is no fresh test. Differences between solutes were tested only within Cu, while nothing checks a solute in Au or the added volume.", "properties": {"slope of the stacking-fault energy": {"bar": "missed, with an error of 1.6 mJ/m² on five solutes in Cu and Ag, which is just at the bar and beats the 2.7 of predicting no change, though counting an imprecise measurement in Al would make both about 15, and the slope's zero has since been changed", "least_change_taken_as_resolved": "2.4 mJ/m² per at.%"}}}, "limits": "All is at 0 K. The solute takes the place of a metal atom and lies at random, so it doesn't gather at the fault, and whether it would dissolve or precipitate isn't tested. Each solute has six images of itself two bond lengths away in its layer, with their spins parallel. The third layer is the slope's zero, which leaves out whatever the solute does from afar, as by swelling the lattice. For six solutes in Cu, five of them picked since their third layer lay far from the pure metal's value, stacks of twelve layers gave slopes within 1.0 mJ/m² of these with their own farthest layer as the zero, and within 2.6 with the pure metal as the zero. All four slopes that were checked in Cu were 0.4 to 1.2 mJ/m² too negative, so the sign of a slope smaller than that is unsure. Lower states are sought only in the stacks with Fe or Co, from four other starts, which may miss one. Any other cell with spin starts from one state.", "values": [{"property": "volume that one dissolved atom adds", "value": 8.153, "unit": "Å³"}, {"property": "stacking-fault energy of the pure metal", "value": 51.074, "unit": "mJ/m²"}, {"property": "slope of the stacking-fault energy", "value": -1.696, "unit": "mJ/m² per at.%"}], "report": "Cu is fcc here, with a = 3.577 Å and a bulk modulus of 163 GPa.\nIn the grain, Nb (in place of one Cu, 12 neighbours at 2.59 Å and the next at 3.57) changes the volume by +8.15 Å³, or +71% of one Cu atom's. The learned potential PET-OMat relaxed that cell, and r²SCAN's forces on it were too small to ask for a further step.\nAt 0 K, the intrinsic stacking fault of pure Cu costs 51.1 mJ/m². With Nb as a quarter of the first, second or third layer from the fault, it costs 14.3, 29.6 or 32.5. In so thin a stack the solute's images can shift all three alike, so the third is taken as the zero. A random solution has the first two's differences from it on both sides of the fault, so each at.% changes the fault's energy by -1.70 mJ/m².\nNb started with a spin, and keeps 0.4 µB with no fault, and 0.4, 0.4 and 0.4 µB with one.", "cells": [{"cell": "clean grain", "dft_version": "0.2.0", "k_mesh": [6, 6, 6], "energy_eV": -716173.368090774, "stress_GPa": [[-0.0239, 0.0, -0.0], [0.0, -0.0239, -0.0], [-0.0, -0.0, -0.0239]], "total_site_moment_bohr_magnetons": 0.0, "start_made_by": "the ideal lattice", "start_angstrom": {"symbols": ["Cu", "Cu", "Cu", "Cu", "Cu", "Cu", "Cu", "Cu", "Cu", "Cu", "Cu", "Cu", "Cu", "Cu", "Cu", "Cu", "Cu", "Cu", "Cu", "Cu", "Cu", "Cu", "Cu", "Cu", "Cu", "Cu", "Cu", "Cu", "Cu", "Cu", "Cu", "Cu", "Cu", "Cu", "Cu", "Cu", "Cu", "Cu", "Cu", "Cu", "Cu", "Cu", "Cu", "Cu", "Cu", "Cu", "Cu", "Cu", "Cu", "Cu", "Cu", "Cu", "Cu", "Cu", "Cu", "Cu", "Cu", "Cu", "Cu", "Cu", "Cu", "Cu", "Cu", "Cu", "Cu", "Cu", "Cu", "Cu", "Cu", "Cu", "Cu", "Cu", "Cu", "Cu", "Cu", "Cu", "Cu", "Cu", "Cu", "Cu", "Cu", "Cu", "Cu", "Cu", "Cu", "Cu", "Cu", "Cu", "Cu", "Cu", "Cu", "Cu", "Cu", "Cu", "Cu", "Cu", "Cu", "Cu", "Cu", "Cu", "Cu", "Cu", "Cu", "Cu", "Cu", "Cu", "Cu", "Cu"], "cell": [[10.7304, 0.0, 0.0], [0.0, 10.7304, 0.0], [0.0, 0.0, 10.7304]], "positions": [[0.0, 0.0, 0.0], [0.0, 1.7884, 1.7884], [1.7884, 0.0, 1.7884], [1.7884, 1.7884, 0.0], [0.0, 0.0, 3.5768], [0.0, 1.7884, 5.3652], [1.7884, 0.0, 5.3652], [1.7884, 1.7884, 3.5768], [0.0, 0.0, 7.1536], [0.0, 1.7884, 8.942], [1.7884, 0.0, 8.942], [1.7884, 1.7884, 7.1536], [0.0, 3.5768, 0.0], [0.0, 5.3652, 1.7884], [1.7884, 3.5768, 1.7884], [1.7884, 5.3652, 0.0], [0.0, 3.5768, 3.5768], [0.0, 5.3652, 5.3652], [1.7884, 3.5768, 5.3652], [1.7884, 5.3652, 3.5768], [0.0, 3.5768, 7.1536], [0.0, 5.3652, 8.942], [1.7884, 3.5768, 8.942], [1.7884, 5.3652, 7.1536], [0.0, 7.1536, 0.0], [0.0, 8.942, 1.7884], [1.7884, 7.1536, 1.7884], [1.7884, 8.942, 0.0], [0.0, 7.1536, 3.5768], [0.0, 8.942, 5.3652], [1.7884, 7.1536, 5.3652], [1.7884, 8.942, 3.5768], [0.0, 7.1536, 7.1536], [0.0, 8.942, 8.942], [1.7884, 7.1536, 8.942], [1.7884, 8.942, 7.1536], [3.5768, 0.0, 0.0], [3.5768, 1.7884, 1.7884], [5.3652, 0.0, 1.7884], [5.3652, 1.7884, 0.0], [3.5768, 0.0, 3.5768], [3.5768, 1.7884, 5.3652], [5.3652, 0.0, 5.3652], [5.3652, 1.7884, 3.5768], [3.5768, 0.0, 7.1536], [3.5768, 1.7884, 8.942], [5.3652, 0.0, 8.942], [5.3652, 1.7884, 7.1536], [3.5768, 3.5768, 0.0], [3.5768, 5.3652, 1.7884], [5.3652, 3.5768, 1.7884], [5.3652, 5.3652, 0.0], [3.5768, 3.5768, 3.5768], [3.5768, 5.3652, 5.3652], [5.3652, 3.5768, 5.3652], [5.3652, 5.3652, 3.5768], [3.5768, 3.5768, 7.1536], [3.5768, 5.3652, 8.942], [5.3652, 3.5768, 8.942], [5.3652, 5.3652, 7.1536], [3.5768, 7.1536, 0.0], [3.5768, 8.942, 1.7884], [5.3652, 7.1536, 1.7884], [5.3652, 8.942, 0.0], [3.5768, 7.1536, 3.5768], [3.5768, 8.942, 5.3652], [5.3652, 7.1536, 5.3652], [5.3652, 8.942, 3.5768], [3.5768, 7.1536, 7.1536], [3.5768, 8.942, 8.942], [5.3652, 7.1536, 8.942], [5.3652, 8.942, 7.1536], [7.1536, 0.0, 0.0], [7.1536, 1.7884, 1.7884], [8.942, 0.0, 1.7884], [8.942, 1.7884, 0.0], [7.1536, 0.0, 3.5768], [7.1536, 1.7884, 5.3652], [8.942, 0.0, 5.3652], [8.942, 1.7884, 3.5768], [7.1536, 0.0, 7.1536], [7.1536, 1.7884, 8.942], [8.942, 0.0, 8.942], [8.942, 1.7884, 7.1536], [7.1536, 3.5768, 0.0], [7.1536, 5.3652, 1.7884], [8.942, 3.5768, 1.7884], [8.942, 5.3652, 0.0], [7.1536, 3.5768, 3.5768], [7.1536, 5.3652, 5.3652], [8.942, 3.5768, 5.3652], [8.942, 5.3652, 3.5768], [7.1536, 3.5768, 7.1536], [7.1536, 5.3652, 8.942], [8.942, 3.5768, 8.942], [8.942, 5.3652, 7.1536], [7.1536, 7.1536, 0.0], [7.1536, 8.942, 1.7884], [8.942, 7.1536, 1.7884], [8.942, 8.942, 0.0], [7.1536, 7.1536, 3.5768], [7.1536, 8.942, 5.3652], [8.942, 7.1536, 5.3652], [8.942, 8.942, 3.5768], [7.1536, 7.1536, 7.1536], [7.1536, 8.942, 8.942], [8.942, 7.1536, 8.942], [8.942, 8.942, 7.1536]]}, "relaxed_by_dft_angstrom": {"symbols": ["Cu", "Cu", "Cu", "Cu", "Cu", "Cu", "Cu", "Cu", "Cu", "Cu", "Cu", "Cu", "Cu", "Cu", "Cu", "Cu", "Cu", "Cu", "Cu", "Cu", "Cu", "Cu", "Cu", "Cu", "Cu", "Cu", "Cu", "Cu", "Cu", "Cu", "Cu", "Cu", "Cu", "Cu", "Cu", "Cu", "Cu", "Cu", "Cu", "Cu", "Cu", "Cu", "Cu", "Cu", "Cu", "Cu", "Cu", "Cu", "Cu", "Cu", "Cu", "Cu", "Cu", "Cu", "Cu", "Cu", "Cu", "Cu", "Cu", "Cu", "Cu", "Cu", "Cu", "Cu", "Cu", "Cu", "Cu", "Cu", "Cu", "Cu", "Cu", "Cu", "Cu", "Cu", "Cu", "Cu", "Cu", "Cu", "Cu", "Cu", "Cu", "Cu", "Cu", "Cu", "Cu", "Cu", "Cu", "Cu", "Cu", "Cu", "Cu", "Cu", "Cu", "Cu", "Cu", "Cu", "Cu", "Cu", "Cu", "Cu", "Cu", "Cu", "Cu", "Cu", "Cu", "Cu", "Cu", "Cu"], "cell": [[10.7304, 0.0, 0.0], [0.0, 10.7304, 0.0], [0.0, 0.0, 10.7304]], "positions": [[-0.0, -0.0, -0.0], [-0.0, 1.7884, 1.7884], [1.7884, -0.0, 1.7884], [1.7884, 1.7884, -0.0], [-0.0, -0.0, 3.5768], [-0.0, 1.7884, 5.3652], [1.7884, -0.0, 5.3652], [1.7884, 1.7884, 3.5768], [-0.0, -0.0, 7.1536], [-0.0, 1.7884, 8.942], [1.7884, -0.0, 8.942], [1.7884, 1.7884, 7.1536], [-0.0, 3.5768, -0.0], [-0.0, 5.3652, 1.7884], [1.7884, 3.5768, 1.7884], [1.7884, 5.3652, -0.0], [-0.0, 3.5768, 3.5768], [-0.0, 5.3652, 5.3652], [1.7884, 3.5768, 5.3652], [1.7884, 5.3652, 3.5768], [-0.0, 3.5768, 7.1536], [-0.0, 5.3652, 8.942], [1.7884, 3.5768, 8.942], [1.7884, 5.3652, 7.1536], [-0.0, 7.1536, -0.0], [-0.0, 8.942, 1.7884], [1.7884, 7.1536, 1.7884], [1.7884, 8.942, -0.0], [-0.0, 7.1536, 3.5768], [-0.0, 8.942, 5.3652], [1.7884, 7.1536, 5.3652], [1.7884, 8.942, 3.5768], [-0.0, 7.1536, 7.1536], [-0.0, 8.942, 8.942], [1.7884, 7.1536, 8.942], [1.7884, 8.942, 7.1536], [3.5768, -0.0, -0.0], [3.5768, 1.7884, 1.7884], [5.3652, -0.0, 1.7884], [5.3652, 1.7884, -0.0], [3.5768, -0.0, 3.5768], [3.5768, 1.7884, 5.3652], [5.3652, -0.0, 5.3652], [5.3652, 1.7884, 3.5768], [3.5768, -0.0, 7.1536], [3.5768, 1.7884, 8.942], [5.3652, -0.0, 8.942], [5.3652, 1.7884, 7.1536], [3.5768, 3.5768, -0.0], [3.5768, 5.3652, 1.7884], [5.3652, 3.5768, 1.7884], [5.3652, 5.3652, -0.0], [3.5768, 3.5768, 3.5768], [3.5768, 5.3652, 5.3652], [5.3652, 3.5768, 5.3652], [5.3652, 5.3652, 3.5768], [3.5768, 3.5768, 7.1536], [3.5768, 5.3652, 8.942], [5.3652, 3.5768, 8.942], [5.3652, 5.3652, 7.1536], [3.5768, 7.1536, -0.0], [3.5768, 8.942, 1.7884], [5.3652, 7.1536, 1.7884], [5.3652, 8.942, -0.0], [3.5768, 7.1536, 3.5768], [3.5768, 8.942, 5.3652], [5.3652, 7.1536, 5.3652], [5.3652, 8.942, 3.5768], [3.5768, 7.1536, 7.1536], [3.5768, 8.942, 8.942], [5.3652, 7.1536, 8.942], [5.3652, 8.942, 7.1536], [7.1536, -0.0, -0.0], [7.1536, 1.7884, 1.7884], [8.942, -0.0, 1.7884], [8.942, 1.7884, -0.0], [7.1536, -0.0, 3.5768], [7.1536, 1.7884, 5.3652], [8.942, -0.0, 5.3652], [8.942, 1.7884, 3.5768], [7.1536, -0.0, 7.1536], [7.1536, 1.7884, 8.942], [8.942, -0.0, 8.942], [8.942, 1.7884, 7.1536], [7.1536, 3.5768, -0.0], [7.1536, 5.3652, 1.7884], [8.942, 3.5768, 1.7884], [8.942, 5.3652, -0.0], [7.1536, 3.5768, 3.5768], [7.1536, 5.3652, 5.3652], [8.942, 3.5768, 5.3652], [8.942, 5.3652, 3.5768], [7.1536, 3.5768, 7.1536], [7.1536, 5.3652, 8.942], [8.942, 3.5768, 8.942], [8.942, 5.3652, 7.1536], [7.1536, 7.1536, -0.0], [7.1536, 8.942, 1.7884], [8.942, 7.1536, 1.7884], [8.942, 8.942, -0.0], [7.1536, 7.1536, 3.5768], [7.1536, 8.942, 5.3652], [8.942, 7.1536, 5.3652], [8.942, 8.942, 3.5768], [7.1536, 7.1536, 7.1536], [7.1536, 8.942, 8.942], [8.942, 7.1536, 8.942], [8.942, 8.942, 7.1536]]}}, {"cell": "grain with one Nb", "site": "in place of one Cu, 12 neighbours at 2.59 Å and the next at 3.57", "energy_from_the_grain_eV": 0.0, "dft_version": "0.2.0", "k_mesh": [6, 6, 6], "energy_eV": -714104.5458550968, "stress_GPa": [[-1.1009, -0.0, -0.0], [-0.0, -1.1009, -0.0], [-0.0, -0.0, -1.1009]], "total_site_moment_bohr_magnetons": 0.0, "start_made_by": "relaxation in the learned potential PET-OMat", "start_angstrom": {"symbols": ["Nb", "Cu", "Cu", "Cu", "Cu", "Cu", "Cu", "Cu", "Cu", "Cu", "Cu", "Cu", "Cu", "Cu", "Cu", "Cu", "Cu", "Cu", "Cu", "Cu", "Cu", "Cu", "Cu", "Cu", "Cu", "Cu", "Cu", "Cu", "Cu", "Cu", "Cu", "Cu", "Cu", "Cu", "Cu", "Cu", "Cu", "Cu", "Cu", "Cu", "Cu", "Cu", "Cu", "Cu", "Cu", "Cu", "Cu", "Cu", "Cu", "Cu", "Cu", "Cu", "Cu", "Cu", "Cu", "Cu", "Cu", "Cu", "Cu", "Cu", "Cu", "Cu", "Cu", "Cu", "Cu", "Cu", "Cu", "Cu", "Cu", "Cu", "Cu", "Cu", "Cu", "Cu", "Cu", "Cu", "Cu", "Cu", "Cu", "Cu", "Cu", "Cu", "Cu", "Cu", "Cu", "Cu", "Cu", "Cu", "Cu", "Cu", "Cu", "Cu", "Cu", "Cu", "Cu", "Cu", "Cu", "Cu", "Cu", "Cu", "Cu", "Cu", "Cu", "Cu", "Cu", "Cu", "Cu", "Cu"], "cell": [[10.7304, 0.0, 0.0], [0.0, 10.7304, 0.0], [0.0, 0.0, 10.7304]], "positions": [[0.001142, 0.002503, 0.005775], [0.001142, 1.836914, 1.840186], [1.835553, 0.002503, 1.840186], [1.835553, 1.836914, 0.005775], [0.001142, 0.002503, 3.574623], [0.001142, 1.789821, 5.370975], [1.78846, 0.002503, 5.370975], [1.79883, 1.800191, 3.596172], [0.001142, 0.002503, 7.167327], [0.001142, 1.836914, 8.901764], [1.835553, 0.002503, 8.901764], [1.79883, 1.800191, 7.145778], [0.001142, 3.571351, 0.005775], [0.001142, 5.367703, 1.793093], [1.79883, 3.5929, 1.803463], [1.78846, 5.367703, 0.005775], [0.001142, 3.599722, 3.602994], [0.001142, 5.367703, 5.370975], [1.794366, 3.584151, 5.370975], [1.794366, 5.367703, 3.587423], [0.001142, 3.599722, 7.138956], [0.001142, 5.367703, 8.948857], [1.79883, 3.5929, 8.938487], [1.794366, 5.367703, 7.154528], [0.001142, 7.164055, 0.005775], [0.001142, 8.898492, 1.840186], [1.79883, 7.142506, 1.803463], [1.835553, 8.898492, 0.005775], [0.001142, 7.135684, 3.602994], [0.001142, 8.945585, 5.370975], [1.794366, 7.151256, 5.370975], [1.79883, 8.935215, 3.596172], [0.001142, 7.135684, 7.138956], [0.001142, 8.898492, 8.901764], [1.79883, 7.142506, 8.938487], [1.79883, 8.935215, 7.145778], [3.56999, 0.002503, 0.005775], [3.591539, 1.800191, 1.803463], [5.366342, 0.002503, 1.793093], [5.366342, 1.789821, 0.005775], [3.59836, 0.002503, 3.602994], [3.582789, 1.795728, 5.370975], [5.366342, 0.002503, 5.370975], [5.366342, 1.795728, 3.587423], [3.59836, 0.002503, 7.138956], [3.591539, 1.800191, 8.938487], [5.366342, 0.002503, 8.948857], [5.366342, 1.795728, 7.154528], [3.59836, 3.599722, 0.005775], [3.582789, 5.367703, 1.799], [5.366342, 3.584151, 1.799], [5.366342, 5.367703, 0.005775], [3.583069, 3.58443, 3.587702], [3.581764, 5.367703, 5.370975], [5.366342, 3.583125, 5.370975], [5.366342, 5.367703, 3.586397], [3.583069, 3.58443, 7.154248], [3.582789, 5.367703, 8.94295], [5.366342, 3.584151, 8.94295], [5.366342, 5.367703, 7.155553], [3.59836, 7.135684, 0.005775], [3.591539, 8.935215, 1.803463], [5.366342, 7.151256, 1.799], [5.366342, 8.945585, 0.005775], [3.583069, 7.150976, 3.587702], [3.582789, 8.939678, 5.370975], [5.366342, 7.152281, 5.370975], [5.366342, 8.939678, 3.587423], [3.583069, 7.150976, 7.154248], [3.591539, 8.935215, 8.938487], [5.366342, 7.151256, 8.94295], [5.366342, 8.939678, 7.154528], [7.162694, 0.002503, 0.005775], [7.141144, 1.800191, 1.803463], [8.897131, 0.002503, 1.840186], [8.897131, 1.836914, 0.005775], [7.134323, 0.002503, 3.602994], [7.149894, 1.795728, 5.370975], [8.944224, 0.002503, 5.370975], [8.933854, 1.800191, 3.596172], [7.134323, 0.002503, 7.138956], [7.141144, 1.800191, 8.938487], [8.897131, 0.002503, 8.901764], [8.933854, 1.800191, 7.145778], [7.134323, 3.599722, 0.005775], [7.149894, 5.367703, 1.799], [8.933854, 3.5929, 1.803463], [8.944224, 5.367703, 0.005775], [7.149614, 3.58443, 3.587702], [7.15092, 5.367703, 5.370975], [8.938317, 3.584151, 5.370975], [8.938317, 5.367703, 3.587423], [7.149614, 3.58443, 7.154248], [7.149894, 5.367703, 8.94295], [8.933854, 3.5929, 8.938487], [8.938317, 5.367703, 7.154528], [7.134323, 7.135684, 0.005775], [7.141144, 8.935215, 1.803463], [8.933854, 7.142506, 1.803463], [8.897131, 8.898492, 0.005775], [7.149614, 7.150976, 3.587702], [7.149894, 8.939678, 5.370975], [8.938317, 7.151256, 5.370975], [8.933854, 8.935215, 3.596172], [7.149614, 7.150976, 7.154248], [7.141144, 8.935215, 8.938487], [8.933854, 7.142506, 8.938487], [8.933854, 8.935215, 7.145778]]}, "relaxed_by_dft_angstrom": {"symbols": ["Nb", "Cu", "Cu", "Cu", "Cu", "Cu", "Cu", "Cu", "Cu", "Cu", "Cu", "Cu", "Cu", "Cu", "Cu", "Cu", "Cu", "Cu", "Cu", "Cu", "Cu", "Cu", "Cu", "Cu", "Cu", "Cu", "Cu", "Cu", "Cu", "Cu", "Cu", "Cu", "Cu", "Cu", "Cu", "Cu", "Cu", "Cu", "Cu", "Cu", "Cu", "Cu", "Cu", "Cu", "Cu", "Cu", "Cu", "Cu", "Cu", "Cu", "Cu", "Cu", "Cu", "Cu", "Cu", "Cu", "Cu", "Cu", "Cu", "Cu", "Cu", "Cu", "Cu", "Cu", "Cu", "Cu", "Cu", "Cu", "Cu", "Cu", "Cu", "Cu", "Cu", "Cu", "Cu", "Cu", "Cu", "Cu", "Cu", "Cu", "Cu", "Cu", "Cu", "Cu", "Cu", "Cu", "Cu", "Cu", "Cu", "Cu", "Cu", "Cu", "Cu", "Cu", "Cu", "Cu", "Cu", "Cu", "Cu", "Cu", "Cu", "Cu", "Cu", "Cu", "Cu", "Cu", "Cu", "Cu"], "cell": [[10.7304, 0.0, 0.0], [0.0, 10.7304, 0.0], [0.0, 0.0, 10.7304]], "positions": [[0.001142, 0.002503, 0.005775], [0.001142, 1.836914, 1.840186], [1.835553, 0.002503, 1.840186], [1.835553, 1.836914, 0.005775], [0.001142, 0.002503, 3.574623], [0.001142, 1.789821, 5.370975], [1.78846, 0.002503, 5.370975], [1.79883, 1.800191, 3.596172], [0.001142, 0.002503, 7.167327], [0.001142, 1.836914, 8.901764], [1.835553, 0.002503, 8.901764], [1.79883, 1.800191, 7.145778], [0.001142, 3.571351, 0.005775], [0.001142, 5.367703, 1.793093], [1.79883, 3.5929, 1.803463], [1.78846, 5.367703, 0.005775], [0.001142, 3.599722, 3.602994], [0.001142, 5.367703, 5.370975], [1.794367, 3.584151, 5.370975], [1.794367, 5.367703, 3.587423], [0.001142, 3.599722, 7.138956], [0.001142, 5.367703, 8.948857], [1.79883, 3.5929, 8.938487], [1.794367, 5.367703, 7.154528], [0.001142, 7.164055, 0.005775], [0.001142, 8.898492, 1.840186], [1.79883, 7.142506, 1.803463], [1.835553, 8.898492, 0.005775], [0.001142, 7.135684, 3.602994], [0.001142, 8.945585, 5.370975], [1.794367, 7.151256, 5.370975], [1.79883, 8.935215, 3.596172], [0.001142, 7.135684, 7.138956], [0.001142, 8.898492, 8.901764], [1.79883, 7.142506, 8.938487], [1.79883, 8.935215, 7.145778], [3.56999, 0.002503, 0.005775], [3.591539, 1.800191, 1.803463], [5.366342, 0.002503, 1.793093], [5.366342, 1.789821, 0.005775], [3.598361, 0.002503, 3.602994], [3.582789, 1.795728, 5.370975], [5.366342, 0.002503, 5.370975], [5.366342, 1.795728, 3.587423], [3.598361, 0.002503, 7.138956], [3.591539, 1.800191, 8.938487], [5.366342, 0.002503, 8.948857], [5.366342, 1.795728, 7.154528], [3.598361, 3.599722, 0.005775], [3.582789, 5.367703, 1.799], [5.366342, 3.584151, 1.799], [5.366342, 5.367703, 0.005775], [3.583069, 3.58443, 3.587702], [3.581764, 5.367703, 5.370975], [5.366342, 3.583125, 5.370975], [5.366342, 5.367703, 3.586397], [3.583069, 3.58443, 7.154248], [3.582789, 5.367703, 8.94295], [5.366342, 3.584151, 8.94295], [5.366342, 5.367703, 7.155553], [3.598361, 7.135684, 0.005775], [3.591539, 8.935215, 1.803463], [5.366342, 7.151256, 1.799], [5.366342, 8.945585, 0.005775], [3.583069, 7.150976, 3.587702], [3.582789, 8.939678, 5.370975], [5.366342, 7.152281, 5.370975], [5.366342, 8.939678, 3.587423], [3.583069, 7.150976, 7.154248], [3.591539, 8.935215, 8.938487], [5.366342, 7.151256, 8.94295], [5.366342, 8.939678, 7.154528], [7.162694, 0.002503, 0.005775], [7.141145, 1.800191, 1.803463], [8.897131, 0.002503, 1.840186], [8.897131, 1.836914, 0.005775], [7.134323, 0.002503, 3.602994], [7.149894, 1.795728, 5.370975], [8.944224, 0.002503, 5.370975], [8.933854, 1.800191, 3.596172], [7.134323, 0.002503, 7.138956], [7.141145, 1.800191, 8.938487], [8.897131, 0.002503, 8.901764], [8.933854, 1.800191, 7.145778], [7.134323, 3.599722, 0.005775], [7.149894, 5.367703, 1.799], [8.933854, 3.5929, 1.803463], [8.944224, 5.367703, 0.005775], [7.149615, 3.58443, 3.587702], [7.15092, 5.367703, 5.370975], [8.938317, 3.584151, 5.370975], [8.938317, 5.367703, 3.587423], [7.149615, 3.58443, 7.154248], [7.149894, 5.367703, 8.94295], [8.933854, 3.5929, 8.938487], [8.938317, 5.367703, 7.154528], [7.134323, 7.135684, 0.005775], [7.141145, 8.935215, 1.803463], [8.933854, 7.142506, 1.803463], [8.897131, 8.898492, 0.005775], [7.149615, 7.150976, 3.587702], [7.149894, 8.939678, 5.370975], [8.938317, 7.151256, 5.370975], [8.933854, 8.935215, 3.596172], [7.149615, 7.150976, 7.154248], [7.141145, 8.935215, 8.938487], [8.933854, 7.142506, 8.938487], [8.933854, 8.935215, 7.145778]]}}, {"cell": "close-packed stack, pure, with no fault", "dft_version": "0.2.0", "k_mesh": [17, 17, 6], "energy_eV": -159149.63501118048, "stress_GPa": [[0.0188, -0.0, 0.0], [-0.0, 0.0188, -0.0], [0.0, -0.0, -0.026]], "total_site_moment_bohr_magnetons": 0.0, "start_made_by": "the ideal lattice", "start_angstrom": {"symbols": ["Cu", "Cu", "Cu", "Cu", "Cu", "Cu", "Cu", "Cu", "Cu", "Cu", "Cu", "Cu", "Cu", "Cu", "Cu", "Cu", "Cu", "Cu", "Cu", "Cu", "Cu", "Cu", "Cu", "Cu"], "cell": [[5.058642, -0.0, 0.0], [2.529321, 4.380912, 0.0], [0.0, -0.0, 12.391091]], "positions": [[0.0, 0.0, 0.0], [1.26466, 2.190456, 0.0], [2.529321, -0.0, 0.0], [3.793981, 2.190456, 0.0], [1.26466, 0.730152, 2.065182], [2.529321, 2.920608, 2.065182], [3.793981, 0.730152, 2.065182], [5.058642, 2.920608, 2.065182], [2.529321, 1.460304, 4.130364], [3.793981, 3.65076, 4.130364], [5.058642, 1.460304, 4.130364], [6.323302, 3.65076, 4.130364], [3.793981, 2.190456, 6.195546], [2.529321, -0.0, 6.195546], [1.26466, 2.190456, 6.195546], [0.0, -0.0, 6.195546], [5.058642, 2.920608, 8.260728], [3.793981, 0.730152, 8.260728], [2.529321, 2.920608, 8.260728], [1.26466, 0.730152, 8.260728], [6.323302, 3.65076, 10.32591], [5.058642, 1.460304, 10.32591], [3.793981, 3.65076, 10.32591], [2.529321, 1.460304, 10.32591]]}, "relaxed_by_dft_angstrom": {"symbols": ["Cu", "Cu", "Cu", "Cu", "Cu", "Cu", "Cu", "Cu", "Cu", "Cu", "Cu", "Cu", "Cu", "Cu", "Cu", "Cu", "Cu", "Cu", "Cu", "Cu", "Cu", "Cu", "Cu", "Cu"], "cell": [[5.058642, 0.0, 0.0], [2.529321, 4.380912, 0.0], [0.0, 0.0, 12.391091]], "positions": [[-0.0, -0.0, 0.0], [1.26466, 2.190456, 0.0], [2.529321, -0.0, 0.0], [3.793981, 2.190456, 0.0], [1.26466, 0.730152, 2.065182], [2.529321, 2.920608, 2.065182], [3.793981, 0.730152, 2.065182], [5.058642, 2.920608, 2.065182], [2.529321, 1.460304, 4.130364], [3.793981, 3.65076, 4.130364], [5.058642, 1.460304, 4.130364], [6.323302, 3.65076, 4.130364], [3.793981, 2.190456, 6.195546], [2.529321, -0.0, 6.195546], [1.26466, 2.190456, 6.195546], [-0.0, -0.0, 6.195546], [5.058642, 2.920608, 8.260728], [3.793981, 0.730152, 8.260728], [2.529321, 2.920608, 8.260728], [1.26466, 0.730152, 8.260728], [6.323302, 3.65076, 10.32591], [5.058642, 1.460304, 10.32591], [3.793981, 3.65076, 10.32591], [2.529321, 1.460304, 10.32591]]}}, {"cell": "close-packed stack, pure, with a fault", "dft_version": "0.2.0", "k_mesh": [17, 17, 6], "energy_eV": -159149.56436518327, "stress_GPa": [[0.0863, -0.001, 0.0045], [-0.001, 0.0851, -0.0026], [0.0045, -0.0026, -0.3107]], "total_site_moment_bohr_magnetons": 0.0, "start_made_by": "the ideal lattice", "start_angstrom": {"symbols": ["Cu", "Cu", "Cu", "Cu", "Cu", "Cu", "Cu", "Cu", "Cu", "Cu", "Cu", "Cu", "Cu", "Cu", "Cu", "Cu", "Cu", "Cu", "Cu", "Cu", "Cu", "Cu", "Cu", "Cu"], "cell": [[5.058642, -0.0, 0.0], [2.529321, 4.380912, 0.0], [-1.26466, 0.730152, 12.391091]], "positions": [[0.0, 0.0, 0.0], [1.26466, 2.190456, 0.0], [2.529321, -0.0, 0.0], [3.793981, 2.190456, 0.0], [1.26466, 0.730152, 2.065182], [2.529321, 2.920608, 2.065182], [3.793981, 0.730152, 2.065182], [5.058642, 2.920608, 2.065182], [2.529321, 1.460304, 4.130364], [3.793981, 3.65076, 4.130364], [5.058642, 1.460304, 4.130364], [6.323302, 3.65076, 4.130364], [3.793981, 2.190456, 6.195546], [5.058642, 4.380912, 6.195546], [1.26466, 2.190456, 6.195546], [2.529321, 4.380912, 6.195546], [5.058642, 2.920608, 8.260728], [3.793981, 0.730152, 8.260728], [2.529321, 2.920608, 8.260728], [1.26466, 0.730152, 8.260728], [1.26466, 3.65076, 10.32591], [0.0, 1.460304, 10.32591], [3.793981, 3.65076, 10.32591], [2.529321, 1.460304, 10.32591]]}, "relaxed_by_dft_angstrom": {"symbols": ["Cu", "Cu", "Cu", "Cu", "Cu", "Cu", "Cu", "Cu", "Cu", "Cu", "Cu", "Cu", "Cu", "Cu", "Cu", "Cu", "Cu", "Cu", "Cu", "Cu", "Cu", "Cu", "Cu", "Cu"], "cell": [[5.058642, 0.0, 0.0], [2.529321, 4.380912, 0.0], [-1.26466, 0.730152, 12.391091]], "positions": [[2.9e-05, -1.7e-05, 0.003569], [1.264689, 2.190439, 0.003569], [2.52935, -1.7e-05, 0.003569], [3.79401, 2.190439, 0.003569], [1.264682, 0.730139, 2.069665], [2.529342, 2.920595, 2.069665], [3.794003, 0.730139, 2.069665], [5.058663, 2.920595, 2.069665], [2.52933, 1.460299, 4.131481], [3.793991, 3.650755, 4.131481], [5.058651, 1.460299, 4.131481], [6.323312, 3.650755, 4.131481], [3.793972, 2.190461, 6.194429], [5.058632, 4.380917, 6.194429], [1.264651, 2.190461, 6.194429], [2.529311, 4.380917, 6.194429], [5.05862, 2.920621, 8.256245], [3.79396, 0.730165, 8.256245], [2.529299, 2.920621, 8.256245], [1.264639, 0.730165, 8.256245], [1.264631, 3.650777, 10.322341], [-2.9e-05, 1.460321, 10.322341], [3.793952, 3.650777, 10.322341], [2.529292, 1.460321, 10.322341]]}}, {"cell": "close-packed stack, one Nb, with no fault", "dft_version": "0.2.0", "k_mesh": [17, 17, 6], "energy_eV": -157080.3033234861, "stress_GPa": [[-0.5693, 0.0, -0.0], [0.0, -0.5693, 0.0], [-0.0, 0.0, -0.248]], "total_site_moment_bohr_magnetons": 0.72, "start_made_by": "the ideal lattice", "start_angstrom": {"symbols": ["Nb", "Cu", "Cu", "Cu", "Cu", "Cu", "Cu", "Cu", "Cu", "Cu", "Cu", "Cu", "Cu", "Cu", "Cu", "Cu", "Cu", "Cu", "Cu", "Cu", "Cu", "Cu", "Cu", "Cu"], "cell": [[5.108139, 0.0, -0.0], [2.55407, 4.423778, -0.0], [0.0, 0.0, 12.512335]], "positions": [[0.0, 0.0, 0.0], [1.277035, 2.211889, -0.0], [2.55407, 0.0, -0.0], [3.831105, 2.211889, -0.0], [1.277035, 0.737296, 2.085389], [2.55407, 2.949186, 2.085389], [3.831105, 0.737296, 2.085389], [5.108139, 2.949186, 2.085389], [2.55407, 1.474593, 4.170778], [3.831105, 3.686482, 4.170778], [5.108139, 1.474593, 4.170778], [6.385174, 3.686482, 4.170778], [3.831105, 2.211889, 6.256168], [2.55407, 0.0, 6.256168], [1.277035, 2.211889, 6.256168], [-0.0, 0.0, 6.256168], [5.108139, 2.949186, 8.341557], [3.831105, 0.737296, 8.341557], [2.55407, 2.949186, 8.341557], [1.277035, 0.737296, 8.341557], [6.385174, 3.686482, 10.426946], [5.108139, 1.474593, 10.426946], [3.831105, 3.686482, 10.426946], [2.55407, 1.474593, 10.426946]]}, "relaxed_by_dft_angstrom": {"symbols": ["Nb", "Cu", "Cu", "Cu", "Cu", "Cu", "Cu", "Cu", "Cu", "Cu", "Cu", "Cu", "Cu", "Cu", "Cu", "Cu", "Cu", "Cu", "Cu", "Cu", "Cu", "Cu", "Cu", "Cu"], "cell": [[5.108139, 0.0, 0.0], [2.55407, 4.423778, 0.0], [0.0, 0.0, 12.512335]], "positions": [[0.0, 0.0, 0.0], [1.277035, 2.211889, 0.0], [2.55407, 0.0, 0.0], [3.831105, 2.211889, 0.0], [1.294747, 0.747523, 2.165303], [2.55407, 2.928733, 2.165303], [3.813392, 0.747523, 2.165303], [5.10814, 2.949186, 2.07712], [2.55407, 1.474593, 4.233541], [3.838195, 3.682388, 4.193114], [5.108139, 1.48278, 4.193114], [6.378084, 3.682388, 4.193114], [3.831105, 2.211889, 6.256168], [2.55407, 0.0, 6.256168], [1.277035, 2.211889, 6.256168], [0.0, 0.0, 6.256168], [5.10814, 2.949186, 8.278794], [3.824014, 0.74139, 8.319221], [2.55407, 2.940998, 8.319221], [1.284126, 0.74139, 8.319221], [6.367462, 3.676256, 10.347032], [5.108139, 1.495045, 10.347032], [3.848817, 3.676256, 10.347032], [2.55407, 1.474593, 10.435216]]}}, {"cell": "close-packed stack, one Nb in layer 1 from a fault", "dft_version": "0.2.0", "k_mesh": [17, 17, 6], "energy_eV": -157080.28318867323, "stress_GPa": [[-0.6472, -0.0036, -0.1496], [-0.0036, -0.6513, 0.0864], [-0.1496, 0.0864, -0.0568]], "total_site_moment_bohr_magnetons": 0.68, "start_made_by": "the ideal lattice", "start_angstrom": {"symbols": ["Nb", "Cu", "Cu", "Cu", "Cu", "Cu", "Cu", "Cu", "Cu", "Cu", "Cu", "Cu", "Cu", "Cu", "Cu", "Cu", "Cu", "Cu", "Cu", "Cu", "Cu", "Cu", "Cu", "Cu"], "cell": [[5.108139, 0.0, -0.0], [2.55407, 4.423778, -0.0], [-1.277035, 0.737296, 12.512335]], "positions": [[0.0, 0.0, 0.0], [1.277035, 2.211889, -0.0], [2.55407, 0.0, -0.0], [3.831105, 2.211889, -0.0], [1.277035, 0.737296, 2.085389], [2.55407, 2.949186, 2.085389], [3.831105, 0.737296, 2.085389], [5.108139, 2.949186, 2.085389], [2.55407, 1.474593, 4.170778], [3.831105, 3.686482, 4.170778], [5.108139, 1.474593, 4.170778], [6.385174, 3.686482, 4.170778], [3.831105, 2.211889, 6.256168], [5.108139, 4.423778, 6.256168], [1.277035, 2.211889, 6.256168], [2.55407, 4.423778, 6.256168], [5.108139, 2.949186, 8.341557], [3.831105, 0.737296, 8.341557], [2.55407, 2.949186, 8.341557], [1.277035, 0.737296, 8.341557], [1.277035, 3.686482, 10.426946], [0.0, 1.474593, 10.426946], [3.831105, 3.686482, 10.426946], [2.55407, 1.474593, 10.426946]]}, "relaxed_by_dft_angstrom": {"symbols": ["Nb", "Cu", "Cu", "Cu", "Cu", "Cu", "Cu", "Cu", "Cu", "Cu", "Cu", "Cu", "Cu", "Cu", "Cu", "Cu", "Cu", "Cu", "Cu", "Cu", "Cu", "Cu", "Cu", "Cu"], "cell": [[5.108139, 0.0, 0.0], [2.55407, 4.423778, 0.0], [-1.277035, 0.737296, 12.512335]], "positions": [[-0.003223, 0.001861, -0.004762], [1.304971, 2.195761, -0.00063], [2.551871, 0.03205, 0.0082], [3.80225, 2.197769, 0.0082], [1.296195, 0.746959, 2.170417], [2.555282, 2.927761, 2.170417], [3.813635, 0.747383, 2.176671], [5.110199, 2.947997, 2.058606], [2.551599, 1.476019, 4.246459], [3.840126, 3.681274, 4.193793], [5.110598, 1.485582, 4.188511], [6.376887, 3.678858, 4.188511], [3.837476, 2.212305, 6.257785], [5.110965, 4.418052, 6.257785], [1.270292, 2.215782, 6.260809], [2.550698, 4.425725, 6.244587], [5.099883, 2.953952, 8.310606], [3.831012, 0.73735, 8.315787], [2.560408, 2.952313, 8.297877], [1.277495, 0.730243, 8.297877], [1.279933, 3.664642, 10.342214], [0.020363, 1.483003, 10.342214], [3.831283, 3.686379, 10.44603], [2.533756, 1.486321, 10.345387]]}}, {"cell": "close-packed stack, one Nb in layer 2 from a fault", "dft_version": "0.2.0", "k_mesh": [17, 17, 6], "energy_eV": -157080.26164352382, "stress_GPa": [[-0.7079, 0.0239, -0.1049], [0.0239, -0.6803, 0.0606], [-0.1049, 0.0606, 0.0422]], "total_site_moment_bohr_magnetons": 0.6, "start_made_by": "the ideal lattice", "start_angstrom": {"symbols": ["Cu", "Cu", "Cu", "Cu", "Nb", "Cu", "Cu", "Cu", "Cu", "Cu", "Cu", "Cu", "Cu", "Cu", "Cu", "Cu", "Cu", "Cu", "Cu", "Cu", "Cu", "Cu", "Cu", "Cu"], "cell": [[5.108139, 0.0, -0.0], [2.55407, 4.423778, -0.0], [-1.277035, 0.737296, 12.512335]], "positions": [[0.0, 0.0, 0.0], [1.277035, 2.211889, -0.0], [2.55407, 0.0, -0.0], [3.831105, 2.211889, -0.0], [1.277035, 0.737296, 2.085389], [2.55407, 2.949186, 2.085389], [3.831105, 0.737296, 2.085389], [5.108139, 2.949186, 2.085389], [2.55407, 1.474593, 4.170778], [3.831105, 3.686482, 4.170778], [5.108139, 1.474593, 4.170778], [6.385174, 3.686482, 4.170778], [3.831105, 2.211889, 6.256168], [5.108139, 4.423778, 6.256168], [1.277035, 2.211889, 6.256168], [2.55407, 4.423778, 6.256168], [5.108139, 2.949186, 8.341557], [3.831105, 0.737296, 8.341557], [2.55407, 2.949186, 8.341557], [1.277035, 0.737296, 8.341557], [1.277035, 3.686482, 10.426946], [0.0, 1.474593, 10.426946], [3.831105, 3.686482, 10.426946], [2.55407, 1.474593, 10.426946]]}, "relaxed_by_dft_angstrom": {"symbols": ["Cu", "Cu", "Cu", "Cu", "Nb", "Cu", "Cu", "Cu", "Cu", "Cu", "Cu", "Cu", "Cu", "Cu", "Cu", "Cu", "Cu", "Cu", "Cu", "Cu", "Cu", "Cu", "Cu", "Cu"], "cell": [[5.108139, 0.0, 0.0], [2.55407, 4.423778, 0.0], [-1.277035, 0.737296, 12.512335]], "positions": [[-0.025039, -0.006829, -0.071052], [1.27043, 2.236988, -0.071052], [2.567428, -0.007712, -0.077287], [3.82835, 2.21348, 0.003057], [1.27721, 0.737196, 2.082992], [2.554841, 2.948741, 2.090423], [3.831027, 0.737893, 2.090718], [5.107584, 2.948955, 2.090718], [2.577215, 1.48057, 4.248742], [3.837501, 3.663449, 4.248742], [5.095461, 1.481913, 4.252223], [6.387376, 3.685211, 4.164224], [3.831896, 2.211432, 6.320615], [5.116243, 4.419099, 6.28697], [1.280633, 2.2196, 6.271499], [2.549191, 4.416807, 6.271499], [5.114626, 2.946171, 8.340788], [3.836959, 0.733186, 8.340788], [2.548539, 2.952379, 8.338164], [1.272312, 0.740023, 8.330709], [1.281487, 3.683912, 10.395429], [-0.002547, 1.476063, 10.404918], [3.822499, 3.683057, 10.384763], [2.552733, 1.483758, 10.384763]]}}, {"cell": "close-packed stack, one Nb in layer 3 from a fault", "dft_version": "0.2.0", "k_mesh": [17, 17, 6], "energy_eV": -157080.2574674636, "stress_GPa": [[-0.6867, 0.0153, -0.1107], [0.0153, -0.6691, 0.0639], [-0.1107, 0.0639, -0.0022]], "total_site_moment_bohr_magnetons": 0.6, "start_made_by": "the ideal lattice", "start_angstrom": {"symbols": ["Cu", "Cu", "Cu", "Cu", "Cu", "Cu", "Cu", "Cu", "Nb", "Cu", "Cu", "Cu", "Cu", "Cu", "Cu", "Cu", "Cu", "Cu", "Cu", "Cu", "Cu", "Cu", "Cu", "Cu"], "cell": [[5.108139, 0.0, -0.0], [2.55407, 4.423778, -0.0], [-1.277035, 0.737296, 12.512335]], "positions": [[0.0, 0.0, 0.0], [1.277035, 2.211889, -0.0], [2.55407, 0.0, -0.0], [3.831105, 2.211889, -0.0], [1.277035, 0.737296, 2.085389], [2.55407, 2.949186, 2.085389], [3.831105, 0.737296, 2.085389], [5.108139, 2.949186, 2.085389], [2.55407, 1.474593, 4.170778], [3.831105, 3.686482, 4.170778], [5.108139, 1.474593, 4.170778], [6.385174, 3.686482, 4.170778], [3.831105, 2.211889, 6.256168], [5.108139, 4.423778, 6.256168], [1.277035, 2.211889, 6.256168], [2.55407, 4.423778, 6.256168], [5.108139, 2.949186, 8.341557], [3.831105, 0.737296, 8.341557], [2.55407, 2.949186, 8.341557], [1.277035, 0.737296, 8.341557], [1.277035, 3.686482, 10.426946], [0.0, 1.474593, 10.426946], [3.831105, 3.686482, 10.426946], [2.55407, 1.474593, 10.426946]]}, "relaxed_by_dft_angstrom": {"symbols": ["Cu", "Cu", "Cu", "Cu", "Cu", "Cu", "Cu", "Cu", "Nb", "Cu", "Cu", "Cu", "Cu", "Cu", "Cu", "Cu", "Cu", "Cu", "Cu", "Cu", "Cu", "Cu", "Cu", "Cu"], "cell": [[5.108139, 0.0, 0.0], [2.55407, 4.423778, 0.0], [-1.277035, 0.737296, 12.512335]], "positions": [[-0.001621, 0.000937, -0.062995], [1.270101, 2.215893, -0.024308], [2.551991, -0.006368, -0.014327], [3.83558, 2.216874, -0.014327], [1.253172, 0.730349, 2.012357], [2.548155, 2.973326, 2.012357], [3.844417, 0.72961, 2.008249], [5.105903, 2.950477, 2.097253], [2.553662, 1.474828, 4.170785], [3.830776, 3.686672, 4.171752], [5.107803, 1.474612, 4.171597], [6.38499, 3.686764, 4.171597], [3.854359, 2.218555, 6.332492], [5.113994, 4.400307, 6.332492], [1.263293, 2.219823, 6.335846], [2.555709, 4.422832, 6.24717], [5.107855, 2.94935, 8.403148], [3.838909, 0.73279, 8.368797], [2.557649, 2.95715, 8.353956], [1.271927, 0.730214, 8.353956], [1.283698, 3.680002, 10.424362], [0.008944, 1.472062, 10.424362], [3.825813, 3.689537, 10.429063], [2.546878, 1.478745, 10.41772]]}}], "run_times": ["r²SCAN equation of state in the DFT code (1 atoms): 16 s on 16 vCPUs (Intel Xeon).", "vibrations with the learned potential PET-OMat (108 atoms): 66 s on 16 vCPUs (Intel Xeon).", "search for sites, and vibrations, with the learned potential PET-OMat (108 atoms): 98 s on 16 vCPUs (AMD EPYC).", "r²SCAN relaxation, 3 runs (24 to 108 atoms): 39 to 609 s each on 16 vCPUs (AMD EPYC).", "r²SCAN relaxation, 5 runs (24 atoms): 69 to 1,605 s each on 60 vCPUs (AMD EPYC).", "search for states of lower symmetry with the learned potential PET-OMat (24 atoms): 16 s on 16 vCPUs (AMD EPYC)."]}